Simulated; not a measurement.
{"formula": "Mg2TiZn6", "space_group": "P6/mmm", "property": "relaxed structure and formation energy", "method": {"name": "r²SCAN", "program": "dft", "known_error": "On alloys and other crystals with few anions or none in our tests, it missed measured formation enthalpies by 0.05 eV per atom and volumes by 1.5% on average. Its competing phases and elements may have used any of our builds. Put on one zero, their energies agreed within 0.13 meV per atom in nine of ten, but about one magnetic run in fifty ended in another state."}, "notes": ["A learned potential took the relaxation's first steps, and DFT finished it. No distortion of lower symmetry was looked for, except any that an order of spins or orbitals brings, so the crystal may be unstable against one.", "The hull is built from a list of measured and predicted phases of these elements, in the same method. Most of those were relaxed by a learned potential and then loosely by DFT, which in a few left the potential's cell as it was.", "In our tests the cohesive energies of 22 transition metals missed by 0.4 eV per atom on average, and a compound carries its elements' errors in proportion.", "The states at the Fermi level are averaged over about 0.1 eV.", "The formation energy is relative to hcp Mg, ω-Ti (lower in r²SCAN than its usual form) and hcp Zn.", "Our list of phases has no other structure of this formula, so none was compared.", "r²SCAN can give a metal moments that are too large, or that the real one lacks, and can choose the wrong order."], "values": {"formation_energy_eV_per_atom": -0.15, "energy_above_hull_meV_per_atom": 57, "cohesive_energy_eV_per_atom": 2.03, "band_gap_eV": 0.0, "states_at_fermi_level_per_eV_per_atom": 0.32, "unenhanced_sommerfeld_coefficient_mJ_per_K2_per_mol_of_atoms": 0.75, "density_g_per_cm3": 5.7, "volume_Å3_per_atom": 15.83, "magnetic_order": "ferromagnetic", "kind_of_order_is_decided_in_this_method": true, "net_moment_μB_per_formula_unit": 1.33, "dimensions_of_bonding": 3, "is_polar": false, "nearest_neighbours_Å": {"Zn–Zn": 2.48, "Ti–Zn": 2.88, "Mg–Zn": 2.91}, "neighbours": {"Mg": "12 Zn at 2.91 Å and 2 Mg at 2.92 Å", "Ti": "12 Zn at 2.88 Å and 2 Ti at 2.92 Å", "Zn": "5 Zn (2 at 2.48, 1 at 2.55 and 2 at 2.92 Å), 2 Ti at 2.88 Å and 4 Mg at 2.91 Å"}, "lowest_mixture_of_other_formulas": [{"formula": "MgZn2", "space_group": "P6_3/mmc", "share_of_atoms": 0.667, "formation_energy_eV_per_atom": -0.165, "structure_is_from": "the Materials Project"}, {"formula": "TiZn2", "space_group": "P6_3/mmc", "share_of_atoms": 0.333, "formation_energy_eV_per_atom": -0.29, "structure_is_from": "the Materials Project"}], "energy_above_that_mixture_meV_per_atom": 57}, "structure": {"cell": {"a": 7.51, "c": 2.917}, "sites": [["Mg", "2c", "1/3", "2/3", 0], ["Ti", "1a", 0, 0, 0], ["Zn", "6k", 0.3304, 0, 0.5]], "relaxed_in": "r²SCAN", "before_relaxation": {"source": "a calculated one from the Alexandria database", "space_group": "P6/mmm", "cell": {"a": 7.633, "c": 2.903}, "sites": [["Mg", "2c", "1/3", "2/3", 0], ["Ti", "1a", 0, 0, 0], ["Zn", "6k", 0.3285, 0, 0.5]]}}, "run_times": {"relaxation_and_ground_state": ["The learned potential PET-MAD, first guess at the structure, which DFT may not use (9 atoms): 12 s on 4 vCPUs (AMD EPYC).", "r²SCAN single point, 8 runs: from 7 s (9 atoms, 72 k-points, spin-polarised) to 26 s (9 atoms, 816 k-points, spin-polarised) on 4 vCPUs (AMD EPYC), summing to 2.0 min.", "r²SCAN single point, 7 runs (spin-polarised): from 11 s (36 atoms, 75 k-points, light settings) to 54 s (36 atoms, 204 k-points) on 16 vCPUs (AMD EPYC), summing to 3.4 min.", "r²SCAN relaxation, 5 runs (spin-polarised): from 12 s (9 atoms, 325 k-points, 5 steps) to 78 s (36 atoms, 204 k-points, 4 steps) on 16 vCPUs (AMD EPYC), summing to 2.7 min.", "r²SCAN single point with band energies (9 atoms, 816 k-points, bands at 156 k-points, spin-polarised): 16 s on 16 vCPUs (AMD EPYC).", "Together these used 1.8 vCPU-hours."]}}